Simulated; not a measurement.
{"formula": "Tl2CdSnS4", "space_group": "I-42m", "property": "relaxed structure and formation energy", "method": {"name": "r²SCAN+rVV10", "program": "our DFT code"}, "notes": ["A learned potential took the relaxation's first steps, and DFT finished it. No distortion of lower symmetry was looked for, except any that an order of spins or orbitals brings, so the crystal may be unstable against one.", "The values with spin–orbit coupling rest on a further run, with no atom moved. All the others leave it out. In our tests on six compounds, our DFT code and VASP differed by 0.01 eV per atom on average in the coupling's effect on the formation energy.", "The hull is built from a list of measured and predicted phases of these elements, in the same method. Most of those were relaxed by a learned potential and then loosely by DFT, which in a few left the potential's cell as it was.", "Without spin–orbit coupling, which lowers free atoms of Tl, Pb, Bi and Po, the cohesive energy is too high.", "Our list of phases has no other structure of this formula, so none was compared.", "Without spin–orbit coupling, a narrow gap in r²SCAN+rVV10 of a compound of Sb, Te, Hg or Tl can be too wide as well as too narrow.", "With spin–orbit coupling a gap in r²SCAN+rVV10 is usually too narrow, so it needn't be nearer the real one than the gap without."], "values": {"formation_energy_eV_per_atom": -0.579, "energy_above_hull_meV_per_atom": 7, "cohesive_energy_eV_per_atom": 3.31, "band_gap_eV": 1.18, "gap_is_direct": true, "least_direct_gap_eV": 1.18, "density_g_per_cm3": 6.29, "volume_Å3_per_atom": 25.34, "magnetic_order": "none", "formation_energy_with_spin_orbit_eV_per_atom": -0.538, "band_gap_with_spin_orbit_eV": 0.95, "least_direct_gap_with_spin_orbit_eV": 0.95, "dimensions_of_bonding": 3, "is_polar": false, "nearest_neighbours_Å": {"Sn–S": 2.42, "Cd–S": 2.59, "Tl–S": 3.28}, "neighbours": {"Tl": "8 S (4 at 3.28 and 4 at 3.41 Å) and 2 Tl at 3.35 Å", "Cd": "4 S at 2.59 Å [CdS₄ tetrahedron, angles 92 to 119°]", "Sn": "4 S at 2.42 Å [SnS₄ tetrahedron, angles 100 to 114°]", "S": "1 Sn at 2.42 Å, 1 Cd at 2.59 Å (Sn–S–Cd 84°) and 4 Tl (2 at 3.28 and 2 at 3.41 Å)"}, "shortest_distances_of_other_pairs_Å": {"Cd–Sn": 3.35, "Tl–Cd": 3.89, "Tl–Sn": 3.89}, "lowest_mixture_of_other_formulas": [{"formula": "Tl2SnS3", "space_group": "Pnma", "share_of_atoms": 0.75, "formation_energy_eV_per_atom": -0.519, "structure_is_from": "our own calculations"}, {"formula": "CdS", "space_group": "P6_3mc", "share_of_atoms": 0.25, "formation_energy_eV_per_atom": -0.786, "structure_is_from": "the Materials Project"}], "energy_above_that_mixture_meV_per_atom": 7}, "structure": {"cell": {"a": 7.781, "c": 6.697}, "sites": [["Tl", "4c", 0, 0.5, 0], ["Cd", "2a", 0, 0, 0], ["Sn", "2b", 0, 0, 0.5], ["S", "8i", 0.1687, 0.1687, 0.2688]], "relaxed_in": "r²SCAN+rVV10", "before_relaxation": {"source": "a calculated one, made by putting other elements into a structure from the Materials Project or the Crystallography Open Database and relaxing it with the learned potential PET-OMat", "space_group": "I-42m", "cell": {"a": 7.979, "c": 6.825}, "sites": [["Tl", "4c", 0, 0.5, 0], ["Cd", "2a", 0, 0, 0], ["Sn", "2b", 0, 0, 0.5], ["S", "8i", 0.1651, 0.1651, 0.2694]]}}, "notes_on_the_results": {"notes": ["Through its 8 S, Tl shares faces with 2 Tl, edges with 4 Tl, 2 Cd and 2 Sn, and corners with 8 Tl, 4 Cd and 4 Sn. Through its 4 S, Cd shares edges with 4 Tl and 2 Sn, and corners with 8 Tl. Through its 4 S, Sn shares edges with 4 Tl and 2 Cd, and corners with 8 Tl.", "The formation energy is relative to hcp Tl, hcp Cd, grey Sn and orthorhombic S₈.", "The Tl₂SnS₃ in the mixture lies 18 meV per atom below a measured form, which is in space group C2/m (COD 1540278).", "No moments survive from a start with parallel spins.", "The band gap is direct, at the zone-boundary point k = (1, 0, 0). Here k is in the reciprocal axes of the conventional cell."], "on_the_method": {"known_error": "On compounds with a large volume per atom in our tests, it missed measured formation enthalpies by 0.06 eV per atom and volumes by 1.7% on average. Its competing phases and elements may have used any of our builds. Put on one zero, their energies agreed within 0.13 meV per atom in nine of ten, but about one magnetic run in fifty ended in another state."}}, "run_times": {"relaxation_and_ground_state": ["The learned potential PET-MAD, first guess at the structure, which DFT may not use (8 atoms): 10 s on 4 vCPUs (Intel Xeon).", "Our DFT code, r²SCAN+rVV10 single point, 2 runs (8 atoms): 6 s (3×3×3 k-mesh) and 10 s (45 k-points, spin-polarised) on 4 vCPUs.", "Our DFT code, r²SCAN+rVV10 relaxation (8 atoms, 45 k-points, 6 steps): 11 s on 4 vCPUs (AMD EPYC).", "Our DFT code, r²SCAN+rVV10 relaxation (8 atoms, 192 k-points, 4 steps): 13 s on 16 vCPUs (Intel Xeon).", "Our DFT code, r²SCAN+rVV10 single point with band energies, 2 runs (8 atoms, 45 k-points): 7 s (bands at 3 k-points) and 10 s (bands at 36 k-points) on 4 vCPUs (Intel Xeon).", "Our DFT code, r²SCAN+rVV10+SOC single point with band energies (8 atoms, 3×3×3 k-mesh, bands at 8 k-points): 13 s on 4 vCPUs (Intel Xeon).", "Our DFT code, r²SCAN+rVV10+SOC single point with band energies (8 atoms, 3×3×3 k-mesh, with a search for the band edges over many further k-points): 7 s on 16 vCPUs (AMD EPYC).", "Together these used 9.8 vCPU-minutes."]}}